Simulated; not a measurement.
{"formula": "Cs2NaTlI4", "space_group": "P2/m", "property": "spin–orbit splittings at the band edges", "method": {"name": "r²SCAN with spin–orbit coupling", "program": "dft", "known_error": "In our tests on 11 semiconductors with no atom heavier than tellurium, r²SCAN's split-off energies were typically 5% under the measured ones (in Carrier and Wei, arXiv:cond-mat/0403409), while its gaps are usually too narrow, and its spin splittings have had only one test against measurement (Sakano et al., arXiv:1205.3005)."}, "notes": ["The bands, and so the gap, were made self-consistent with spin–orbit coupling, with no atom moved.", "The crystal has an inversion, which with time reversal keeps every level twofold, so no band's spins are split.", "Coordinates of k are in the reciprocal axes of the conventional cell.", "The remaining notes are on the crystal's structure and ground state.", "Without spin–orbit coupling, the gap in r²SCAN+rVV10 of a halide of Tl or Pb is typically about 10% too narrow.", "With spin–orbit coupling a gap in r²SCAN+rVV10 is usually too narrow, so it needn't be nearer the real one than the gap without."], "structure": {"cell": {"a": 8.759, "b": 5.005, "c": 8.908, "beta": 108.64}, "sites": [["Cs", "1a", 0, 0, 0], ["Cs", "1e", 0.5, 0.5, 0], ["Na", "1f", 0, 0.5, 0.5], ["Tl", "1g", 0.5, 0, 0.5], ["I", "2m", 0.2251, 0, 0.709], ["I", "2n", 0.248, 0.5, 0.2856]], "relaxed_in": "r²SCAN+rVV10", "starting_structure": "a calculated one from the Alexandria database"}, "values": {"r²SCAN_gap_without_the_coupling_eV": 3.65, "r²SCAN_gap_with_the_coupling_eV": 3.31, "valence_top_at": "zone-boundary point k = (0.5, 0, 0)", "conduction_bottom_at": "zone-boundary point k = (0, 0, 0.5)", "valence_spin_splitting_meV": 0, "valence_spin_splitting_coefficient_α_eV_Å": 0, "conduction_spin_splitting_meV": 0, "conduction_spin_splitting_coefficient_α_eV_Å": 0}, "ground_state": {"method": "r²SCAN+rVV10", "program": "dft", "energy_above_hull_meV_per_atom": 54, "magnetic_order": "none"}, "notes_on_the_results": {"notes": ["Without the coupling, neither edge is a threefold level that lies clear of the other bands, so no split-off energy is given."]}, "run_times": {"this_property": ["r²SCAN single point, 2 runs (8 atoms): 11 s (32 k-points) and 34 s (120 k-points) on 4 vCPUs (Intel Xeon).", "r²SCAN single point with band energies, 2 runs (8 atoms, 32 k-points): 18 s (bands at 30 k-points) and 30 s (bands at 47 k-points) on 4 vCPUs (Intel Xeon).", "r²SCAN+SOC single point with band energies (8 atoms, 32 k-points, with a search for the band edges over many further k-points): 20 s on 16 vCPUs (Intel Xeon).", "Together these used 12 vCPU-minutes."]}}